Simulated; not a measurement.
{"material": "amorphous SiO₂/largely crystalline HfO₂ with an oxide layer of 75% In and 25% V", "family": "dipole layers between amorphous silica and largely crystalline hafnia", "design": {"dopant": "In", "codopant": "V", "share": 25}, "added_cations_1e14_per_cm2": {"In": 5.44, "V": 1.81}, "method": "Learned potentials made this structure. NEP89 quenched the two films, and PET-MAD relaxed them, and then, with every mass set to 25 u, melted the middle of the stack at 5000 K, held it at 3200 K for 4.5 ps, cooled it to 1400 K in 9 ps and then to 100 K, and relaxed it. r²SCAN at 500 eV (PAW, Γ point, dipole correction) then relaxed it for up to 12 steps, towards 0.12 eV/Å. Atoms tagged 0 stayed where the potentials put them, and those tagged 2 moved as one body. The undoped stacks' and crystalline oxides' values were calculated beforehand in the DFT code, with the same PAW files. A threshold shift is the vacuum step of a blank, which is the same stack with a layer of HfO₂, less this stack's.", "check_against_measurements": "This method missed its check: for six elements, differences between mean shifts were 0.32 V off, where 0.25 was allowed and predicting no change gives 0.44. That supports a large change's direction, and not its size. The other quantities are unchecked. No measured shift was compared for In. No measured shift was compared for V.", "limits": "There is no silicon channel, gate metal or fixed charge, and the layer was put at the interface by hand. The potentials have no explicit long-range electrostatics. PET-MAD's energies favour large dipoles more than r²SCAN's do, so it probably exaggerates differences between layers. The slab's free faces can set its gap. The melt's height is fixed by an assumed volume for each oxide, which the added thickness mostly repeats.", "note": "This is one small glass. Its step scatters from glass to glass by 0.6 to 1.2 V, depending on the layer, so only the mean of many is a prediction. A state's shares are as the DFT code divides it among the atoms, and another division would give other shares.", "zero_of_the_shifts": "The blank only adds HfO₂ to HfO₂, which should shift nothing, yet its vacuum step lies 0.26 ± 0.05 V from that of the stack with no layer, for an unknown cause. So the zero of these shifts is unsure by about that much, and those from the blank were mostly more negative than the measured ones. This layer's mean shift is negative from the blank and positive from the stack with no layer, so the calculation doesn't show which way it moves a threshold.", "threshold_shift_of_all_cells_V": {"mean": -0.093, "standard_error": 0.066, "cells": 123, "mean_from_the_stack_with_no_layer": 0.174}, "r2SCAN": {"vacuum_step_hafnia_less_silica_eV": -1.523, "slab_gap_eV": 2.288, "highest_filled_state_shares": {"O": 0.94, "Si": 0.0, "Hf": 0.01, "V": 0.0, "In": 0.04}, "lowest_empty_state_shares": {"O": 0.26, "Si": 0.0, "Hf": 0.03, "V": 0.68, "In": 0.03}, "threshold_shift_V": -0.152, "largest_force_left_eV_per_angstrom": 0.085, "dopants": {"In": {"effective_coordination_number": 4.55, "oxygen_bond_angstrom": 2.101, "share_of_its_oxygens_on_Si": 0.35, "share_of_its_oxygens_on_Hf": 0.5}, "V": {"effective_coordination_number": 3.77, "oxygen_bond_angstrom": 1.709, "share_of_its_oxygens_on_Si": 0.12, "share_of_its_oxygens_on_Hf": 0.62}}, "Si_O_Si_bridges": 44, "oxygens_on_one_Si": 8, "O_O_bonds": 0}, "structure_from_the_learned_potentials": {"cell_angstrom": [10.5, 10.5, 29.0], "elements": "O O O Si O O O Si Si Si O O O O Si O O O O O O O O O O Si Si O O O Si Si O Si O O Si O O O Si Si Si O Si O O Si O O O O O O O O Si O Si O O Si Si O Si O Si Si O Si O O O Hf O O Hf O O Hf O O O Hf O O Hf Hf Hf O O Hf Hf O O O Hf Hf O O O O O O O Hf O Hf Hf Hf O O O O O O O Hf O O Hf O O Hf O Hf O O O Hf Hf O Hf O O O O O O O O Hf Hf O O O O V O O O In O O O In In In O In In V O O O O", "tags": "1001110110101101100000101001101011100010000010100111001000101100001101112212211111121222211122112122221221111212122211112211211111112121122221211111111111111111111111", "positions_angstrom": [[8.329, 9.982, 11.963], [8.244, 7.063, 5.026], [1.873, 1.411, 6.846], [0.52, 4.651, 12.894], [1.382, 5.336, 11.73], [2.62, 6.498, 9.949], [1.326, 9.439, 7.115], [7.247, 7.464, 10.092], [9.716, 2.572, 9.481], [7.905, 9.722, 8.322], [4.646, 1.054, 12.011], [9.821, 8.393, 6.305], [8.517, 7.505, 11.147], [1.141, 3.119, 13.011], [4.308, 3.884, 6.235], [1.676, 0.729, 11.706], [5.43, 3.079, 10.435], [9.495, 9.501, 8.652], [7.973, 9.884, 5.111], [5.726, 4.216, 5.512], [7.394, 2.097, 5.379], [3.8, 10.243, 7.34], [9.735, 1.472, 12.626], [7.485, 3.846, 7.428], [7.519, 6.158, 9.12], [7.238, 3.66, 5.815], [0.405, 1.994, 6.595], [0.439, 2.636, 10.523], [5.156, 3.36, 13.25], [1.698, 5.361, 7.582], [5.331, 6.706, 12.356], [2.68, 9.256, 7.962], [3.12, 4.023, 10.218], [1.739, 9.72, 11.031], [8.683, 1.48, 10.152], [7.784, 0.582, 7.441], [1.443, 4.853, 6.051], [3.001, 4.612, 5.54], [3.934, 9.618, 19.784], [8.394, 4.509, 5.037], [8.338, 4.94, 8.286], [3.43, 1.327, 7.235], [1.965, 6.646, 8.521], [0.536, 7.417, 8.578], [9.376, 8.715, 11.877], [4.382, 4.26, 7.839], [9.14, 4.084, 9.378], [0.031, 8.687, 7.707], [7.431, 8.528, 7.283], [2.277, 9.729, 9.491], [4.928, 7.91, 13.421], [9.711, 8.02, 13.302], [0.649, 3.451, 5.958], [0.347, 5.81, 5.248], [7.119, 9.057, 9.59], [4.195, 2.248, 6.148], [9.213, 5.822, 5.563], [9.158, 5.789, 7.19], [5.546, 2.373, 11.959], [9.852, 1.128, 5.715], [4.008, 5.79, 12.082], [0.687, 1.963, 11.983], [8.248, 0.815, 5.887], [3.086, 7.684, 7.902], [8.273, 8.459, 5.868], [10.147, 2.132, 7.99], [2.824, 5.376, 11.061], [4.253, 3.345, 9.283], [3.798, 1.894, 8.707], [8.401, 1.089, 11.726], [2.723, 8.888, 11.964], [5.868, 7.274, 10.925], [9.221, 0.998, 21.698], [5.298, 9.835, 22.398], [6.424, 4.067, 18.1], [4.024, 2.692, 23.596], [5.497, 6.156, 22.086], [4.892, 6.433, 19.82], [9.523, 7.782, 21.247], [2.39, 4.137, 19.807], [2.432, 8.115, 15.299], [3.381, 2.31, 19.599], [0.641, 0.841, 18.024], [2.917, 7.718, 23.342], [6.167, 8.846, 16.027], [1.129, 4.368, 21.903], [5.391, 2.622, 22.056], [7.851, 0.956, 23.234], [0.459, 6.365, 21.886], [4.997, 5.733, 15.657], [1.417, 3.919, 18.069], [7.234, 0.509, 19.618], [2.677, 4.371, 23.205], [3.478, 9.673, 23.791], [8.942, 3.823, 21.382], [7.324, 6.673, 21.067], [0.058, 2.566, 22.163], [0.054, 9.341, 18.301], [6.096, 8.104, 22.888], [6.946, 5.943, 23.583], [3.883, 4.276, 21.56], [6.411, 4.341, 21.679], [3.901, 4.407, 18.345], [8.811, 9.477, 23.196], [1.222, 8.313, 22.433], [3.339, 7.765, 19.492], [0.114, 9.422, 16.206], [4.386, 7.823, 15.474], [7.631, 3.791, 19.7], [8.072, 7.577, 22.757], [3.394, 0.962, 17.456], [9.22, 2.625, 23.715], [9.71, 7.569, 18.625], [1.546, 2.701, 23.768], [1.647, 6.127, 23.647], [1.201, 0.71, 22.227], [8.788, 6.686, 15.392], [7.968, 7.946, 19.623], [0.832, 5.474, 14.251], [7.994, 9.533, 17.861], [10.308, 9.806, 21.634], [3.95, 7.746, 21.684], [9.089, 9.867, 19.865], [2.566, 0.443, 19.293], [6.234, 0.012, 23.974], [4.802, 2.536, 18.117], [6.586, 9.259, 20.4], [0.84, 2.622, 20.171], [7.199, 6.69, 18.207], [5.362, 5.826, 17.938], [2.371, 10.156, 16.13], [9.174, 4.463, 18.627], [7.983, 4.269, 23.081], [2.101, 9.083, 17.985], [6.514, 0.894, 21.669], [1.91, 6.267, 20.215], [0.649, 6.213, 16.788], [6.744, 2.708, 23.564], [9.376, 6.002, 23.093], [3.9, 0.896, 21.72], [4.102, 5.984, 23.605], [10.346, 2.682, 18.342], [2.776, 1.092, 23.366], [6.014, 2.352, 19.891], [10.205, 2.854, 16.267], [6.171, 0.791, 17.813], [8.515, 2.056, 19.159], [7.002, 10.167, 16.644], [4.171, 7.468, 17.545], [1.476, 0.797, 14.84], [0.212, 9.152, 11.099], [4.075, 9.932, 13.012], [3.04, 3.97, 14.974], [1.124, 9.654, 20.093], [8.015, 0.472, 15.533], [0.363, 7.492, 15.125], [1.241, 4.394, 16.009], [10.042, 0.955, 15.344], [5.166, 2.986, 16.031], [9.112, 6.041, 17.291], [8.412, 6.208, 13.438], [4.677, 4.051, 14.85], [7.11, 1.916, 12.197], [9.446, 4.669, 12.614], [4.092, 9.949, 15.074], [6.474, 5.843, 13.066]]}, "structure_after_r2SCAN": {"cell_angstrom": [10.5, 10.5, 29.0], "elements": "O O O Si O O O Si Si Si O O O O Si O O O O O O O O O O Si Si O O O Si Si O Si O O Si O O O Si Si Si O Si O O Si O O O O O O O O Si O Si O O Si Si O Si O Si Si O Si O O O Hf O O Hf O O Hf O O O Hf O O Hf Hf Hf O O Hf Hf O O O Hf Hf O O O O O O O Hf O Hf Hf Hf O O O O O O O Hf O O Hf O O Hf O Hf O O O Hf Hf O Hf O O O O O O O O Hf Hf O O O O V O O O In O O O In In In O In In V O O O O", "tags": "1001110110101101100000101001101011100010000010100111001000101100001101112212211111121222211122112122221221111212122211112211211111112121122221211111111111111111111111", "positions_angstrom": [[8.389, 9.908, 11.932], [8.244, 7.063, 5.026], [1.873, 1.411, 6.846], [0.577, 4.544, 12.783], [1.37, 5.249, 11.588], [2.671, 6.463, 9.918], [1.326, 9.439, 7.115], [7.238, 7.456, 10.023], [9.727, 2.566, 9.473], [7.905, 9.722, 8.322], [4.798, 0.89, 11.85], [9.821, 8.393, 6.305], [8.528, 7.468, 11.051], [1.234, 3.035, 12.94], [4.308, 3.884, 6.235], [1.76, 0.676, 11.632], [5.526, 3.006, 10.337], [9.495, 9.501, 8.652], [7.973, 9.884, 5.111], [5.726, 4.216, 5.512], [7.394, 2.097, 5.379], [3.8, 10.243, 7.34], [9.83, 1.367, 12.585], [7.485, 3.846, 7.428], [7.498, 6.146, 9.069], [7.238, 3.66, 5.815], [0.405, 1.994, 6.595], [0.472, 2.599, 10.489], [5.199, 3.239, 13.075], [1.698, 5.361, 7.582], [5.391, 6.587, 12.227], [2.68, 9.256, 7.962], [3.184, 3.963, 10.215], [1.788, 9.655, 11.015], [8.735, 1.431, 10.129], [7.784, 0.582, 7.441], [1.443, 4.853, 6.051], [3.001, 4.612, 5.54], [4.076, 9.326, 19.563], [8.394, 4.509, 5.037], [8.338, 4.94, 8.286], [3.43, 1.327, 7.235], [1.965, 6.646, 8.521], [0.536, 7.417, 8.578], [9.421, 8.632, 11.806], [4.382, 4.26, 7.839], [9.136, 4.074, 9.382], [0.031, 8.687, 7.707], [7.431, 8.528, 7.283], [2.309, 9.708, 9.484], [5.062, 7.794, 13.29], [9.776, 7.886, 13.192], [0.649, 3.451, 5.958], [0.347, 5.81, 5.248], [7.106, 9.068, 9.581], [4.195, 2.248, 6.148], [9.213, 5.822, 5.563], [9.158, 5.789, 7.19], [5.639, 2.25, 11.825], [9.852, 1.128, 5.715], [4.023, 5.717, 12.046], [0.769, 1.891, 11.915], [8.248, 0.815, 5.887], [3.086, 7.684, 7.902], [8.273, 8.459, 5.868], [10.147, 2.132, 7.99], [2.85, 5.323, 11.011], [4.304, 3.322, 9.254], [3.798, 1.894, 8.707], [8.476, 1.009, 11.691], [2.748, 8.804, 11.951], [5.841, 7.226, 10.802], [9.359, 0.689, 21.458], [5.435, 9.525, 22.159], [6.57, 3.792, 17.883], [4.162, 2.383, 23.357], [5.634, 5.846, 21.847], [5.035, 6.137, 19.597], [9.662, 7.484, 21.01], [2.543, 3.837, 19.578], [2.563, 7.935, 15.117], [3.552, 2.031, 19.409], [0.835, 0.568, 17.786], [3.055, 7.408, 23.103], [6.318, 8.589, 15.823], [1.267, 4.059, 21.664], [5.528, 2.313, 21.816], [7.989, 0.646, 22.995], [0.597, 6.055, 21.646], [5.136, 5.511, 15.45], [1.56, 3.624, 17.85], [7.387, 0.215, 19.376], [2.815, 4.062, 22.966], [3.616, 9.363, 23.552], [9.086, 3.509, 21.147], [7.472, 6.361, 20.827], [0.196, 2.257, 21.924], [0.183, 9.077, 18.068], [6.234, 7.794, 22.648], [7.083, 5.633, 23.344], [4.021, 3.966, 21.321], [6.549, 4.031, 21.44], [4.046, 4.124, 18.123], [8.949, 9.167, 22.957], [1.36, 8.004, 22.194], [3.468, 7.482, 19.261], [0.236, 9.22, 15.982], [4.502, 7.618, 15.318], [7.772, 3.488, 19.468], [8.21, 7.268, 22.518], [3.544, 0.715, 17.279], [9.358, 2.316, 23.476], [9.853, 7.306, 18.392], [1.684, 2.392, 23.529], [1.785, 5.817, 23.408], [1.339, 0.4, 21.988], [8.917, 6.478, 15.245], [8.114, 7.645, 19.398], [0.985, 5.355, 14.109], [8.162, 9.295, 17.618], [10.446, 9.496, 21.395], [4.088, 7.436, 21.445], [9.231, 9.573, 19.634], [2.71, 0.17, 19.106], [6.372, -0.297, 23.734], [4.942, 2.252, 17.902], [6.748, 8.957, 20.166], [0.999, 2.296, 19.938], [7.345, 6.402, 17.982], [5.508, 5.547, 17.728], [2.48, 9.964, 15.949], [9.327, 4.172, 18.432], [8.121, 3.959, 22.842], [2.235, 8.823, 17.762], [6.652, 0.584, 21.43], [2.049, 5.968, 19.996], [0.803, 5.977, 16.63], [6.882, 2.398, 23.325], [9.513, 5.692, 22.854], [4.038, 0.586, 21.481], [4.24, 5.674, 23.366], [10.498, 2.381, 18.113], [2.914, 0.782, 23.127], [6.174, 2.049, 19.658], [10.322, 2.604, 16.048], [6.321, 0.527, 17.57], [8.67, 1.754, 18.92], [7.153, 9.92, 16.404], [4.305, 7.194, 17.35], [1.614, 0.585, 14.616], [0.255, 9.108, 11.053], [4.196, 9.807, 12.909], [3.148, 3.763, 14.844], [1.258, 9.368, 19.863], [8.142, 0.222, 15.276], [0.494, 7.293, 14.98], [1.341, 4.163, 15.821], [10.158, 0.745, 15.044], [5.308, 2.739, 15.818], [9.267, 5.745, 17.099], [8.466, 6.093, 13.304], [4.78, 3.846, 14.696], [7.198, 1.847, 12.157], [9.5, 4.513, 12.559], [4.246, 9.769, 14.967], [6.559, 5.69, 12.836]]}, "run_times": ["melt and quench of 2 cells with the learned potential PET-MAD, 64 runs (166 atoms): 2,128 to 5,548 s each on 4 vCPUs (AMD EPYC, Intel Xeon).", "r²SCAN relaxation, 127 runs (166 atoms): 118 to 1,987 s each on 16 vCPUs (AMD EPYC, Intel Xeon).", "HSE06 single point, 4 runs (166 atoms): 522 to 996 s each on 16 vCPUs (AMD EPYC, Intel Xeon)."]}